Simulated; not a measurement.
{"series": "Knocking atoms off a rearranged form of amorphous InGaZnO₄ with OH, then modified (OH replaced by Br: 6 in the cell, or 5.2 per nm²), along the normal", "what_changes": "the kicked atoms", "about": "These values are gathered from the members' own records, and the series may have further members that aren't given here. A pair of members is compared in the methods that have both. The methods disagree on it if two put it in opposite orders, each by more than any stated margin, and it's otherwise too close to tell if one is within that margin. Signs are counted likewise. A percentage is null where the mean size is within the margin. Agreement between methods doesn't show that they're right.", "quantities": [{"quantity": "the least kick that takes it off, in eV", "methods_and_checks": ["Molecular dynamics in r²SCAN in VASP, on few k-points, with each threshold found to within 3%. Where surfaces are compared, each has one site, chosen for its few bonds to the host, and beside a foreign atom if any is. It needn't be the easiest site. A group's atoms all get the same velocity, and the threshold for a recoil of just one of them could be quite different. A sample was searched again in other functionals. Three thresholds in r²SCAN were checked against electron-beam damage. A threshold's largest part is the energy to free an atom, which was checked by 24 elements' cohesive energies, without zero-point or spin–orbit terms. In r²SCAN those are a mean of 0.36 eV (6%) off, and the differences between elements 0.51 eV (25%), of which 94% have the right sign. The three thresholds meet the marks that were set beforehand, and those differences miss theirs, of 20%. Neither check has a surface of this sort, so it's unchecked."], "members": [{"member": "Br from atom 90, with 2 bonds to Ga and In", "r²SCAN": 4.38}, {"member": "GaBr from atom 88, with 5 bonds to In and O", "note": "GaBrO leaves. It probably has to squeeze past another atom. Its own record lists doubts.", "r²SCAN": 16.5}, {"member": "InBr from atom 70, with 5 bonds to Br, Ga and O", "note": "The search was stopped unfinished, for want of computing time. A kick of 17.11 eV took the In off, as InBr₂. One of 14.44 eV didn't. Its own record lists doubts."}, {"member": "ZnBr from atom 79, with 4 bonds to Br, O and Zn", "note": "Its own record lists doubts.", "r²SCAN": 15.8}]}, {"quantity": "the frozen removal energy, in eV", "methods_and_checks": ["In VASP, on few k-points. The energy to take the kicked atoms far away with every atom frozen, theirs and the slab's, as single points on the r²SCAN structure. The slab and the free atoms are each neutral, and each the lowest that a few starting spins led to. The other methods start from r²SCAN's electronic states, and only rVV10 has long-range dispersion. Nothing relaxes, so it's more than a desorption energy. It can't be measured."], "members": [{"member": "Br from atom 90, with 2 bonds to Ga and In", "r²SCAN": 3.79, "r²SCAN+rVV10": 3.94, "PBEsol": 3.7, "RPBE": 3.11, "HSE06": 3.7}, {"member": "GaBr from atom 88, with 5 bonds to In and O", "note": "Its own record lists doubts.", "r²SCAN": 9.45, "r²SCAN+rVV10": 9.84, "PBEsol": 9.22, "RPBE": 7.19, "HSE06": 9.52}, {"member": "InBr from atom 70, with 5 bonds to Br, Ga and O", "note": "Its own record lists doubts.", "r²SCAN": 7.61, "r²SCAN+rVV10": 8.02, "PBEsol": 7.25, "RPBE": 5.51, "HSE06": 7.57}, {"member": "ZnBr from atom 79, with 4 bonds to Br, O and Zn", "note": "Its own record lists doubts.", "r²SCAN": 6.83, "r²SCAN+rVV10": 7.2, "PBEsol": 6.68, "RPBE": 4.93, "HSE06": 6.5}], "agreement": {"margin": 0.1, "all methods": {"on_each_member's_sign": {"agree": 4, "disagree": 0}, "on_each_pair's_order": {"agree": 6, "disagree": 0}}, "r²SCAN+rVV10 against r²SCAN": {"on_each_member's_sign": {"agree": 4, "disagree": 0}, "on_each_pair's_order": {"agree": 6, "disagree": 0}, "mean_difference": 0.33, "mean_absolute_difference_as_percent_of_the_mean_size": 4.8, "mean_absolute_difference_in_changes_between_members_as_percent_of_their_mean_size": 4.5}, "PBEsol against r²SCAN": {"on_each_member's_sign": {"agree": 4, "disagree": 0}, "on_each_pair's_order": {"agree": 6, "disagree": 0}, "mean_difference": -0.207, "mean_absolute_difference_as_percent_of_the_mean_size": 3.0, "mean_absolute_difference_in_changes_between_members_as_percent_of_their_mean_size": 5.0}, "RPBE against r²SCAN": {"on_each_member's_sign": {"agree": 4, "disagree": 0}, "on_each_pair's_order": {"agree": 6, "disagree": 0}, "mean_difference": -1.73, "mean_absolute_difference_as_percent_of_the_mean_size": 25.1, "mean_absolute_difference_in_changes_between_members_as_percent_of_their_mean_size": 27.8}, "HSE06 against r²SCAN": {"on_each_member's_sign": {"agree": 4, "disagree": 0}, "on_each_pair's_order": {"agree": 6, "disagree": 0}, "mean_difference": -0.0975, "mean_absolute_difference_as_percent_of_the_mean_size": 1.9, "mean_absolute_difference_in_changes_between_members_as_percent_of_their_mean_size": 7.0}}}]}